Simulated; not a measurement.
{"material": "BaPdSi", "space_group": "P2_13 (198)", "method": "Plane-wave PAW DFT in our DFT code, on a perfect, fully ordered crystal, which may really be disordered, or stable only at another pressure or temperature. The main method, r²SCAN, relaxed it at 0 K within its space group, and searched its primitive cell for a lower electronic or magnetic state. Its Fermi surface is in r²SCAN, PBEsol, LAK (the meta-GGA of Lebeda, Aschebrock and Kümmel), HSE06 and r²SCAN with spin–orbit coupling, all from that structure and any moments, with no further search. Spin–orbit coupling is left out unless it's named. The interpolated bands were cut into sheets at a row of energies, for a thermal mean at 295 K, and Chambers's formula was summed over the electrons' semiclassical orbits on them, without magnetic breakdown. Except in any section on phonons, the scattering isn't calculated. Every state is assumed to have either the same mean free path λ or the same relaxation time, whose size then cancels from the weak-field Hall coefficient.", "definitions": "The Hall tensor R is that of E = (R B) × J, and is negative for electrons. Its mean is a third of its trace. The Hall density is 1/|eR|, from that mean, and counts the carriers only for a single round pocket. ρλ is the resistivity times an equal path, and its mean is that of the mean conductivity. The Hall mobility is the size of the mean R over the mean resistivity, so in an anisotropic metal it mixes directions. It's left out where the anisotropy is extreme, or puts it above the mobility for every choice of axes. The ballistic conductance is per area of the named plane. x lies along a, y in the plane of a and b, and z at right angles to both.", "tests": "Our tests, as shares of a Hall tensor's largest component (or of 0.5e-10 m³/C, if that is more), for assumed scattering: in the main method, finer meshes and sheets moved about 4,000 metals' tensors at 0 K by a median 0.3%, about one in 100 by over 10%, and the worst by 56%. Our own sum over the triangles stands in for the orbits where the usual sheets failed, where ρλ differs over tenfold between directions, or where the tensors at 0 and 295 K lie very far apart. In PBEsol, VASP with BoltzTraP2 repeated 131 cells of up to 8 atoms within a median 2.5% for equal paths and 5% for equal times, though a tenth were over about 20% off, and the worst 73%. The finer settings moved the mean transverse magnetoresistance at 100 T nm by a median 0.3% of itself and up to 20%, where it's over 0.001%. HSE06's k-mesh is twice as coarse as the others', and neither it nor the phonons' meshes were tested.", "lab_check": "Our Hall coefficients missed their lab check, which was fixed beforehand for equal paths. In 15 nonmagnetic compounds at room temperature, two of them silicides and none an aluminide, the main method's differed from the measured ones by a median 59%, with one sign wrong, and 5 of 14 elements' signs were wrong too. For equal times the compounds' differed by 57%, with no sign wrong. With the phonons' own scattering they differed by 39%, with no sign wrong, in the 14 that gave a value. Most of the measurements are of films or were read off figures, and three doubtful ones were left out. Other studies of three of our worst misses, which we looked for only afterwards, differ from those used by up to tenfold and lie nearer to ours, so these figures may overstate our errors up to twofold.", "with_the_phonons'_scattering": "Its phonons weren't calculated, so its stability is unchecked too.", "Hall_coefficient_at_295_K_for_assumed_scattering_1e-10_m3_C": {"r²SCAN": {"equal_mean_free_paths": 15.0, "equal_relaxation_times": 12.8}, "PBEsol": {"equal_mean_free_paths": 15.4, "equal_relaxation_times": 12.7}, "LAK": {"equal_mean_free_paths": 15.1, "equal_relaxation_times": 12.7}, "HSE06": {"equal_mean_free_paths": 15.5, "equal_relaxation_times": 13.0}, "r²SCAN with spin–orbit coupling": {"equal_mean_free_paths": 14.9, "equal_relaxation_times": 12.4}}, "its_mean_for_equal_paths": {"sign": "All 5 methods with a value have it positive, though they share that assumption.", "range_across_methods_1e-10_m3_C": 0.6, "as_percent_of_their_mean_size": 4.0}, "from_that_mean": {"r²SCAN": {"sign": "as of holes", "Hall_density_1e22_per_cm3": 0.417, "Hall_density_per_atom": 0.105, "Hall_mobility_for_each_nm_of_path_cm2_V_s": 3.25}, "PBEsol": {"sign": "as of holes", "Hall_density_1e22_per_cm3": 0.406, "Hall_density_per_atom": 0.102, "Hall_mobility_for_each_nm_of_path_cm2_V_s": 3.25}, "LAK": {"sign": "as of holes", "Hall_density_1e22_per_cm3": 0.414, "Hall_density_per_atom": 0.104, "Hall_mobility_for_each_nm_of_path_cm2_V_s": 3.24}, "HSE06": {"sign": "as of holes", "Hall_density_1e22_per_cm3": 0.403, "Hall_density_per_atom": 0.101, "Hall_mobility_for_each_nm_of_path_cm2_V_s": 3.35}, "r²SCAN with spin–orbit coupling": {"sign": "as of holes", "Hall_density_1e22_per_cm3": 0.42, "Hall_density_per_atom": 0.105, "Hall_mobility_for_each_nm_of_path_cm2_V_s": 3.19}}, "by_band_in_r²SCAN_for_equal_paths": {"about": "The bands near the Fermi level, upwards in energy, but for those with next to no part. Two that a screw axis sticks together on a face of the zone count as one.", "bands": [{"percent_of_the_conductivity": 11.6, "part_of_the_mean_Hall_coefficient_1e-10_m3_C": 6.68}, {"percent_of_the_conductivity": 50.9, "part_of_the_mean_Hall_coefficient_1e-10_m3_C": 16.8}, {"percent_of_the_conductivity": 37.5, "part_of_the_mean_Hall_coefficient_1e-10_m3_C": -8.54}]}, "magnetoresistance": {"about": "The rise of the resistivity in a field, in % and to no finer than 0.001, for equal paths. It depends only on the field times the path. A mean is over fields and currents along x, y and z. These values have no lab check.", "transverse_mean": {"r²SCAN": {"100 T nm": 0.93, "1000 T nm": 49.0}, "PBEsol": {"100 T nm": 0.98, "1000 T nm": 51.0}, "LAK": {"100 T nm": 0.93, "1000 T nm": 50.0}, "HSE06": {"100 T nm": 1.0, "1000 T nm": 50.0}, "r²SCAN with spin–orbit coupling": {"100 T nm": 1.6, "1000 T nm": 56.0}}, "longitudinal_mean": {"r²SCAN": {"100 T nm": 0.42, "1000 T nm": 15.0}, "PBEsol": {"100 T nm": 0.42, "1000 T nm": 15.0}, "LAK": {"100 T nm": 0.44, "1000 T nm": 16.0}, "HSE06": {"100 T nm": 0.5, "1000 T nm": 17.0}, "r²SCAN with spin–orbit coupling": {"100 T nm": 0.39, "1000 T nm": 7.5}}}, "Fermi_surface": {"r²SCAN": {"rho_lambda_1e-16_ohm_m2": 46.2, "mean_speed_1e5_m_s": 4.73, "ballistic_conductance_1e15_S_m2": {"(001)": 0.158, "(110)": 0.164, "(111)": 0.166}}, "PBEsol": {"rho_lambda_1e-16_ohm_m2": 47.3, "mean_speed_1e5_m_s": 4.37, "ballistic_conductance_1e15_S_m2": {"(001)": 0.155, "(110)": 0.16, "(111)": 0.162}}, "LAK": {"rho_lambda_1e-16_ohm_m2": 46.4, "mean_speed_1e5_m_s": 4.76, "ballistic_conductance_1e15_S_m2": {"(001)": 0.158, "(110)": 0.163, "(111)": 0.165}}, "HSE06": {"rho_lambda_1e-16_ohm_m2": 46.3, "mean_speed_1e5_m_s": 5.56, "ballistic_conductance_1e15_S_m2": {"(001)": 0.157, "(110)": 0.164, "(111)": 0.166}}, "r²SCAN with spin–orbit coupling": {"rho_lambda_1e-16_ohm_m2": 46.5, "mean_speed_1e5_m_s": 4.7, "ballistic_conductance_1e15_S_m2": {"(001)": 0.156, "(110)": 0.163, "(111)": 0.165}}}, "at_0_K": {"Hall_coefficient_1e-10_m3_C": {"r²SCAN": {"equal_mean_free_paths": 15.1, "equal_relaxation_times": 13.0}, "PBEsol": {"equal_mean_free_paths": 15.6, "equal_relaxation_times": 13.0}, "LAK": {"equal_mean_free_paths": 15.2, "equal_relaxation_times": 12.9}, "HSE06": {"equal_mean_free_paths": 15.6, "equal_relaxation_times": 13.2}, "r²SCAN with spin–orbit coupling": {"equal_mean_free_paths": 15.0, "equal_relaxation_times": 12.6}}, "largest_change_of_a_component_with_finer_meshes_and_sheets_in_r²SCAN": {"equal_mean_free_paths": {"1e-10_m3_C": 0.027, "percent_of_the_largest_component": 0.2}, "equal_relaxation_times": {"1e-10_m3_C": 0.008, "percent_of_the_largest_component": 0.1}}}, "copper_calculated_likewise": {"Hall_coefficient_at_295_K_1e-10_m3_C": {"with_the_phonons'_scattering": {"r²SCAN": -0.399, "PBEsol": -0.389, "RPBE": -0.477}, "equal_mean_free_paths": {"r²SCAN": -0.357, "PBEsol": -0.358, "LAK": -0.35, "HSE06": -0.375}, "equal_relaxation_times": {"r²SCAN": -0.452, "PBEsol": -0.453, "LAK": -0.444, "HSE06": -0.472}}, "transverse_magnetoresistance_at_100_T_nm_percent": {"r²SCAN": 0.027, "PBEsol": 0.027, "LAK": 0.027, "HSE06": 0.028}}, "structure_in_r²SCAN": {"conventional_cell": {"lengths_A": [6.7029, 6.7029, 6.7029], "angles_deg": [90.0, 90.0, 90.0]}, "primitive_vectors_A": [[6.7029, 0.0, 0.0], [0.0, 6.7029, 0.0], [0.0, 0.0, 6.7029]], "fractional_sites": [["Ba", 0.1133, 0.1133, 0.1133], ["Ba", 0.3867, 0.8867, 0.6133], ["Ba", 0.8867, 0.6133, 0.3867], ["Ba", 0.6133, 0.3867, 0.8867], ["Pd", 0.8451, 0.8451, 0.8451], ["Pd", 0.6549, 0.1549, 0.3451], ["Pd", 0.1549, 0.3451, 0.6549], ["Pd", 0.3451, 0.6549, 0.1549], ["Si", 0.4046, 0.4046, 0.4046], ["Si", 0.0954, 0.5954, 0.9046], ["Si", 0.5954, 0.9046, 0.0954], ["Si", 0.9046, 0.0954, 0.5954]]}, "run_times": ["r²SCAN relaxation of the crystal, with a search for lower electronic states, in our DFT code (12 atoms): 115 s on 32 vCPUs (Intel Xeon).", "r²SCAN Fermi sheets at 295 K, with their orbits in a magnetic field, in our DFT code (12 atoms): 61 s on 16 vCPUs (Intel Xeon).", "r²SCAN Fermi sheets at 0 K, with their orbits in a magnetic field, in our DFT code, 2 runs (12 atoms): 65 to 89 s each on 16 vCPUs (Intel Xeon).", "PBEsol Fermi sheets at 295 K, with their orbits in a magnetic field, in our DFT code (12 atoms): 44 s on 16 vCPUs (Intel Xeon).", "PBEsol Fermi sheets at 0 K, with their orbits in a magnetic field, in our DFT code (12 atoms): 46 s on 16 vCPUs (Intel Xeon).", "LAK Fermi sheets at 295 K, with their orbits in a magnetic field, in our DFT code (12 atoms): 44 s on 16 vCPUs (AMD EPYC).", "LAK Fermi sheets at 0 K, with their orbits in a magnetic field, in our DFT code (12 atoms): 29 s on 16 vCPUs (AMD EPYC).", "HSE06 Fermi sheets at 295 K, with their orbits in a magnetic field, in our DFT code (12 atoms): 169 s on 16 vCPUs (Intel Xeon).", "HSE06 Fermi sheets at 0 K, with their orbits in a magnetic field, in our DFT code (12 atoms): 70 s on 16 vCPUs (AMD EPYC).", "r²SCAN with spin–orbit coupling Fermi sheets at 295 K, with their orbits in a magnetic field, in our DFT code (12 atoms): 272 s on 16 vCPUs (Intel Xeon).", "r²SCAN with spin–orbit coupling Fermi sheets at 0 K, with their orbits in a magnetic field, in our DFT code (12 atoms): 56 s on 16 vCPUs (AMD EPYC)."]}